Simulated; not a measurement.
{"property": "how strain changes a hop's barrier", "host": "zinc-blende BAs", "formula": "BAs", "defect": "an interstitial Al", "symbol": "Al_i", "method": "Plane-wave PAW DFT, in a supercell of 256 sites with one k-point away from Γ, Gaussian smearing of 0.01 eV and no symmetry, at 0 K and without vibrations, dispersion or spin–orbit coupling. The starts are the lowest form and the highest saddle of the lowest path for long-range travel that a search with elastic bands had found in r²SCAN, without strain and with an older build. r²SCAN relaxed the atoms to 0.005 eV/Å without strain, and to 0.01 at each strain of the series. The saddle, to twice those forces, came from a minimum-mode search that tested its curvature and order once but not its ends, and was mostly followed by relaxations across that mode and our own Newton steps along it. HSE06 and PBEsol each moved the atoms again, without strain. Each method has its own lattice and elastic constants, and its cutoff's middle is 450 eV in r²SCAN, 390 eV in HSE06 and 390 eV in PBEsol. Each relaxed cell was searched for lower electronic states. A strained one starts from the unstrained structure and magnetic order, so another form may come lower under strain. Dipoles come from the stress less the perfect supercell's, averaged over the defect's own symmetry. Charged formation energies have Kumagai and Oba's correction, with r²SCAN's static permittivity and its slope in the strain. Their dipoles take the band edge's own slope, in place of the program's estimated offset. A barrier is a plain difference of energies.", "known_error": "This kind missed its check against measurements. The main methods missed five measured migration volumes, all small, by 93% of their mean size on average. Only one was in a host with a gap, germanium, where r²SCAN has the right sign but over twice the size. No saddle's anisotropy was checked. A migration volume can depend on the supercell's size, mostly in oxides and Ge. In r²SCAN a larger supercell changed 13 of 77 migration volumes by over 10% and 0.5 Å³, with a median of 19% among those. Ten of them were among the 32 in oxides, and two among the five in Ge.", "definitions": "Strain and stress are positive in tension. The conventional cell's a lies along x and its b in the plane of x and y, and tensors are listed as xx, yy, zz, yz, xz and xy. The elastic dipole is minus the formation energy's slope in the strain, with the atoms' chemical potentials fixed. The relaxation volume is that energy's slope in the pressure, where 1 Å³ is 6.24 meV/GPa. It's the crystal's change of volume at a fixed number of sites. An atom's listed neighbours are only its nearest, and may leave out bonds that are over about a tenth longer. A charged defect's values depend on where its electrons go, and have the Fermi level tied to the valence band's top unless they name the conduction band. Where a strain splits either edge, dipoles and slopes take its mean. The barrier is the saddle's energy over the lowest form's, which needn't lie beside it, and leaves out the defect's formation. The migration dipole is the saddle's less the mean over the lowest form's orientations, and a positive migration volume means that pressure raises the barrier. Under biaxial strain the crystal is a film on the named plane with a free face, and under uniaxial stress a bar along the named direction with free sides, both by linear elasticity. Slopes are for the printed orientation under each equivalent plane or direction. The series takes at each sign the one that lowers the energy most, as if the defect could turn, and does so for the form and the saddle separately, so it gives the easiest copy of this hop, which needn't be enough for long-range travel. The barrier's slopes hold only while a strain splits the lowest form's orientations by less than kT.", "notes": ["This charge needn't be the stable one at a given Fermi level."], "host_crystal": {"space_group": "F-43m", "a_b_c_Å": {"r²SCAN": [4.785, 4.785, 4.785], "HSE06": [4.771, 4.771, 4.771], "PBEsol": [4.768, 4.768, 4.768]}, "volume_per_atom_Å3": {"r²SCAN": 13.69, "HSE06": 13.58, "PBEsol": 13.55}, "bulk_modulus_GPa": {"r²SCAN": 140, "HSE06": 146, "PBEsol": 140}, "elastic_constants_in_r²SCAN_GPa": {"C11": 289, "C12": 66, "C44": 157}, "band_gap_eV": {"r²SCAN": 1.38, "HSE06": 1.82, "PBEsol": 1.08}, "gap_under_pressure_meV_per_GPa": {"r²SCAN": -7.0, "HSE06": -6.7, "PBEsol": -7.1}}, "lowest_form": {"charge": 3, "net_spin_μB": 0, "structure_in_r²SCAN": {"point_group_within_0.04_Å": "-43m", "in_words": "One Al lies between the sites, with 4 B at 2.13 Å and 6 As at 2.52 to 2.53 Å.", "nearest_atoms_Å": ["Al 0.00 0.00 0.00", "B 1.23 1.23 1.23", "B 1.23 -1.23 -1.23", "B -1.23 1.23 -1.23", "B -1.23 -1.23 1.23", "As 0.00 0.00 2.52", "As 0.00 -2.52 0.00", "As 2.52 0.00 0.00", "As 0.00 0.00 -2.53", "As -2.53 0.00 0.00", "As 0.00 2.53 0.00"]}, "Bader_charges_and_volumes_in_r²SCAN": "Al +2.41 e and 3.7 Å³; the perfect host's As -0.21 e and 18.7 Å³; the perfect host's B +0.21 e and 8.7 Å³", "elastic_dipole_eV": {"r²SCAN": [15.1, 15.1, 15.1, 0.0, 0.0, 0.0], "HSE06": [15.0, 15.0, 15.0, 0.0, 0.0, 0.0], "PBEsol": [15.0, 15.0, 15.0, 0.0, 0.0, 0.0]}, "relaxation_volume_Å3": {"r²SCAN": 17.2, "HSE06": 16.5, "PBEsol": 17.2}, "relaxation_volume_with_the_Fermi_level_at_the_conduction_band_Å3": {"r²SCAN": 13.8, "HSE06": 13.3, "PBEsol": 13.8}}, "saddle": {"charge": 3, "net_spin_μB": 0, "structure_in_r²SCAN": {"point_group_within_0.04_Å": "3m", "in_words": "One Al lies between the sites, with 3 B at 2.16 Å and 3 As at 2.26 Å. The host's other largest moves are As by 0.31 Å, As by 0.31 Å and As by 0.31 Å.", "nearest_atoms_Å": ["Al 0.00 0.00 0.00", "B 2.06 0.45 0.45", "B -0.45 0.45 -2.06", "B -0.45 -2.06 0.45", "As -1.90 -0.86 -0.86", "As 0.86 1.90 -0.86", "As 0.86 -0.86 1.90"]}, "Bader_charges_and_volumes_in_r²SCAN": "Al +2.35 e and 4.2 Å³", "elastic_dipole_eV": {"r²SCAN": [19.0, 19.0, 19.0, -2.9, 2.9, 2.9], "HSE06": [18.9, 18.9, 18.9, -3.0, 3.0, 3.0], "PBEsol": [18.5, 18.5, 18.5, -2.9, 2.9, 2.9]}, "relaxation_volume_Å3": {"r²SCAN": 21.7, "HSE06": 20.8, "PBEsol": 21.1}, "relaxation_volume_with_the_Fermi_level_at_the_conduction_band_Å3": {"r²SCAN": 18.3, "HSE06": 17.6, "PBEsol": 17.7}}, "hop": {"largest_moves_between_its_ends": "Al by (-1.2, 1.2, 1.2) Å", "barrier_eV": {"r²SCAN": 2.11, "HSE06": 2.21, "PBEsol": 2.05}, "migration_dipole_eV": {"r²SCAN": [3.9, 3.9, 3.9, -2.9, 2.9, 2.9], "HSE06": [3.8, 3.8, 3.8, -3.0, 3.0, 3.0], "PBEsol": [3.5, 3.5, 3.5, -2.9, 2.9, 2.9]}, "migration_volume_Å3": {"r²SCAN": 4.5, "HSE06": 4.2, "PBEsol": 4.0}, "slopes_of_the_barrier": {"meV_per_%_of_biaxial_strain": {"(0 0 1), (0 1 0), (1 0 0)": {"r²SCAN": -60, "HSE06": -58, "PBEsol": -52}}, "meV_per_%_of_strain_under_uniaxial_stress": {"[1 1 0], [0 1 -1], [1 0 1]": {"r²SCAN": -59, "HSE06": -59, "PBEsol": -55}, "[1 -1 0], [1 0 -1], [0 1 1]": {"r²SCAN": 0, "HSE06": 2, "PBEsol": 5}}}, "classical_rates_with_an_assumed_prefactor_of_1e13_per_s": {"at_400_°C": {"log10_of_hops_per_s": {"r²SCAN": -2.8, "HSE06": -3.5, "PBEsol": -2.3}, "factor_at_1_GPa_of_pressure": {"r²SCAN": 0.62, "HSE06": 0.64, "PBEsol": 0.65}, "range_of_the_methods_in_decades": 1.2}}}, "agreement_of_the_methods": "Each of the defect's volumes and slopes has 3 methods. Of the 7 that aren't close to zero, they agree on every sign, and their range is a median 4% of the largest size.", "series_in_r²SCAN": {"hydrostatic_pressure": {"volume_change_%": [-1.5, 0.0, 1.5], "pressure_GPa": [2.18, 0.0, -2.04], "lowest_form": {"mean_distance_from_Al_to_its_4_nearest_B_Å": [2.122, 2.133, 2.144]}, "saddle": {"mean_distance_from_Al_to_its_3_nearest_B_Å": [2.141, 2.157, 2.172]}, "barrier_eV": [2.172, 2.113, 2.055]}, "biaxial_strain_on_(0 0 1)_unless_another_is_named": {"strain_%": [-2.0, -1.0, 0.0, 1.0, 2.0], "stress_GPa": [-7.02, -3.38, 0.0, 3.12, 6.01], "volume_change_per_unit_strain": 1.54, "lowest_form": {"mean_distance_from_Al_to_its_4_nearest_B_Å": [2.112, 2.123, 2.133, 2.144, 2.154]}, "saddle": {"mean_distance_from_Al_to_its_3_nearest_B_Å": [2.126, 2.141, 2.157, 2.172, 2.188]}, "barrier_eV": [2.225, 2.172, 2.113, 2.051, 1.985]}, "uniaxial_stress_along_[1 1 0]_unless_another_is_named": {"strain_%": [-1.0, 0.0, 1.0], "stress_GPa": [-3.29, 0.0, 3.1], "volume_change_per_unit_strain": 0.76, "lowest_form": {"mean_distance_from_Al_to_its_4_nearest_B_Å": [2.128, 2.133, 2.138]}, "saddle": {"direction": ["[1 -1 0]", null, "[1 1 0]"], "mean_distance_from_Al_to_its_3_nearest_B_Å": [2.152, 2.157, 2.165]}, "barrier_eV": [2.11, 2.113, 2.054]}}, "run_times": ["r²SCAN relaxation and search for lower states of the perfect supercell, in the DFT code (256 atoms): 276 s on 16 vCPUs (AMD EPYC).", "r²SCAN relaxation and search for lower states, in the DFT code (257 atoms): 380 s on 16 vCPUs (Intel Xeon 6975P-C).", "r²SCAN relaxations and searches for lower states under strain of the perfect supercell, in the DFT code, 4 runs (256 atoms): 374 to 637 s each on 16 vCPUs (AMD EPYC, Intel Xeon).", "r²SCAN relaxations and searches for lower states under strain, in the DFT code (257 atoms): 5,096 s on 16 vCPUs (Intel Xeon Platinum 8259CL).", "r²SCAN saddle search and search for lower states, in the DFT code (257 atoms): 1,386 s on 16 vCPUs (Intel Xeon 6975P-C).", "r²SCAN saddle searches and searches for lower states under strain, in the DFT code (257 atoms): 2,855 s on 16 vCPUs (Intel Xeon 6975P-C).", "HSE06 relaxation and search for lower states of the perfect supercell, in the DFT code (256 atoms): 41 s on one H200.", "HSE06 relaxation and search for lower states, in the DFT code (257 atoms): 45 s on one H100.", "HSE06 saddle search and search for lower states, in the DFT code (257 atoms): 53 s on one H100.", "PBEsol relaxation and search for lower states of the perfect supercell, in the DFT code (256 atoms): 328 s on 16 vCPUs (AMD EPYC 9755).", "PBEsol relaxation and search for lower states, in the DFT code (257 atoms): 228 s on 16 vCPUs (Intel Xeon 6975P-C).", "PBEsol saddle search and search for lower states, in the DFT code (257 atoms): 287 s on 16 vCPUs (AMD EPYC 9755)."]}